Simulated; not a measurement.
{"formula": "Ca3P3N7", "space_group": "P2/c", "property": "Seebeck coefficient against doping and temperature", "of": {"carriers": "electrons"}, "method": {"name": "Boltzmann equation at a constant relaxation time, on r²SCAN's bands with spin–orbit coupling", "program": "The DFT code and BoltzTraP2 26.3.1", "known_error": "In our only tests with gaps over 1 eV in r²SCAN, on three oxides and TiCoSb, whose gaps reach 2.2 eV, it fell short of all 14 measured coefficients, typically by a third."}, "notes": ["BoltzTraP2 interpolated the bands from 232 k-points that symmetry leaves distinct, and misses further points near the edges by about 1 meV.", "Each mass is that of one parabolic band with as many electrons and the same conductivity or Seebeck coefficient.", "The values without an axis are for grains of all orientations side by side. In so low a symmetry the axes are the conductivity's principal ones, which are found anew at each doping and temperature.", "While one sign of carrier conducts, the coefficient depends on how the relaxation time changes with energy, and not on its length. The second set of values has scattering in proportion to the density of states, which in doped crystals missed measurements by more, nearly always falling short, and sometimes had the wrong sign.", "Doping only moves the Fermi level in the static crystal's bands, which is crude at 10²¹ per cm³. Phonon drag and polarons are left out, and whether the crystal can be so doped or so heated isn't calculated.", "The remaining notes are on the crystal's structure and ground state.", "The gap in r²SCAN is typically 20 to 30% too narrow, by our tests."], "structure": {"cell": {"a": 6.635, "b": 7.141, "c": 7.005, "beta": 104.67}, "sites": [["Ca", "2e", 0, 0.0276, 0.25], ["Ca", "4g", 0.2328, 0.4011, 0.935], ["P", "2f", 0.5, 0.1419, 0.25], ["P", "4g", 0.3197, 0.2102, 0.5754], ["N", "2f", 0.5, 0.6954, 0.25], ["N", "4g", 0.0969, 0.2886, 0.5728], ["N", "4g", 0.3192, 0.0196, 0.0976], ["N", "4g", 0.3791, 0.2805, 0.3684]], "relaxed_in": "r²SCAN", "starting_structure": "a guess, made by putting other elements into another crystal's structure, and relaxing or resizing it with learned potentials"}, "values": {"net_doping_per_cm3": [1e+18, 1e+19, 1e+20, 1e+21], "seebeck_coefficient_microvolt_per_K": {"300 K": [-548, -352, -176, -87], "600 K": [-681, -484, -293, -134], "900 K": [-742, -543, -348, -163]}, "seebeck_coefficient_with_scattering_by_density_of_states_microvolt_per_K": {"300 K": [-477, -282, -102, -1], "600 K": [-582, -385, -194, -59], "900 K": [-656, -458, -264, -104]}, "seebeck_coefficient_by_axis_microvolt_per_K": {"best conducting": {"300 K": [-547, -351, -174, -79], "600 K": [-674, -476, -285, -127], "900 K": [-733, -535, -339, -157]}, "second": {"300 K": [-538, -342, -188, -93], "600 K": [-692, -494, -303, -136], "900 K": [-745, -547, -350, -161]}, "third": {"300 K": [-559, -363, -168, -95], "600 K": [-684, -487, -298, -147], "900 K": [-754, -556, -360, -177]}}, "conductivity_over_relaxation_time_1e18_per_ohm_m_s": {"300 K": [0.02, 0.2, 1.9, 13], "600 K": [0.015, 0.15, 1.4, 11], "900 K": [0.012, 0.12, 1.1, 9.7]}, "conductivity_over_relaxation_time_by_axis_1e18_per_ohm_m_s": {"best conducting": {"300 K": [0.03, 0.3, 2.8, 19], "600 K": [0.022, 0.22, 2.1, 16], "900 K": [0.016, 0.16, 1.6, 13]}, "second": {"300 K": [0.015, 0.15, 1.4, 11], "600 K": [0.012, 0.12, 1.1, 9.6], "900 K": [0.0095, 0.095, 0.94, 8.2]}, "third": {"300 K": [0.014, 0.14, 1.4, 9.0], "600 K": [0.011, 0.11, 1.0, 8.4], "900 K": [0.0089, 0.089, 0.87, 7.7]}}, "fermi_level_above_the_conduction_band_bottom_eV": {"300 K": [-0.1, -0.04, 0.04, 0.16], "600 K": [-0.27, -0.15, -0.03, 0.13], "900 K": [-0.47, -0.29, -0.11, 0.09]}, "conductivity_mass_in_electron_masses": {"300 K": [1.4, 1.4, 1.5, 2.2], "600 K": [1.9, 1.9, 2.0, 2.5], "900 K": [2.4, 2.4, 2.5, 2.9]}, "seebeck_mass_in_electron_masses": {"300 K": [1.5, 1.5, 1.7, 3.0], "600 K": [2.1, 2.1, 2.2, 2.6], "900 K": [2.3, 2.3, 2.3, 2.3]}, "highest_power_factor_over_relaxation_time_1e10_W_per_m_K2_s": {"300 K": 9.7, "600 K": 20, "900 K": 26}, "doping_at_that_power_factor_per_cm3": {"300 K": 9e+20, "600 K": 8e+20, "900 K": 9e+20}, "seebeck_coefficient_at_that_power_factor_microvolt_per_K": {"300 K": -89, "600 K": -151, "900 K": -175}, "with_a_coefficient_of_at_least_100_microvolt_per_K": {"highest_power_factor_over_relaxation_time_1e10_W_per_m_K2_s": {"300 K": 9.3}, "doping_at_that_power_factor_per_cm3": {"300 K": 6e+20}, "seebeck_coefficient_at_that_power_factor_microvolt_per_K": {"300 K": -101}}, "gap_of_these_bands_eV": 3.67}, "ground_state": {"method": "r²SCAN", "program": "dft", "energy_above_hull_meV_per_atom": 16, "magnetic_order": "none"}, "notes_on_the_results": {"notes": ["The bands have a gap of 3.67 eV, against a gap of 3.67 eV without spin–orbit coupling.", "Within 0.3 eV of their bottom, the conduction bands have minima at the zone-boundary point k = (0.5, 0.5, 0) (one valley) and at a point near k = (0.12, 0, 0.45) (2 valleys, 0.12 eV higher). Here k is in the reciprocal axes of the conventional cell. Valleys with a barrier of under 15 meV between them count as one.", "The highest power factor is sought among the dopings of 10¹⁷ to 10²¹ per cm³ that give the coefficient the carriers' own sign, and leave the Fermi level within 0.5 eV of the gap. At 300 K its coefficient is under 100 μV/K in size, so the carriers' own conduction of heat would leave a poor thermoelectric."]}, "run_times": {"this_property": ["r²SCAN+SOC single point with band energies, 3 runs (26 atoms, 36 k-points): from 43 s (bands at 44 k-points) to 2.4 min (bands at 184 k-points) on 16 vCPUs (Intel Xeon), summing to 4.2 min.", "BoltzTraP2, band interpolation and Boltzmann transport (26 atoms, 12 bands, 232 irreducible k-points): 5 s on 4 vCPUs (AMD EPYC).", "BoltzTraP2, band interpolation and search for valleys (26 atoms, 12 bands, 232 irreducible k-points): 3 s on 4 vCPUs (AMD EPYC).", "Together these used 68 vCPU-minutes."]}}